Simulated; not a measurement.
{"formula": "Sm3HoO6", "space_group": "R-3", "property": "electric field gradients and quadrupole couplings", "method": {"name": "r²SCAN", "program": "our DFT code", "known_error": "In our tests on 74 crystals, 83 quadrupole couplings of various elements lay typically 10% from the measured ones, and within 25% four times in five, though small ones can be far off."}, "notes": ["The gradients are for atoms at rest. Vzz is the tensor's principal value of largest size. A coupling is the size of eQVzz/h, for the isotope's tabulated quadrupole moment Q (Stone, IAEA, INDC(NDS)-0833, 2021). A site's number counts its element's sites in the structure's order.", "Any hyperfine field from the 4f moments of Sm and Ho is left out.", "The remaining notes are on the crystal's structure and ground state.", "Sm and Ho are calculated as trivalent, with their 4f electrons held in the core, so those moments and levels are left out. Their PAW files are pslibrary's, regenerated with an added f projector that was set by agreement with VASP.", "Sm's empty 4f level may really lie below the conduction band, and narrow the gap.", "The gap in r²SCAN is usually too narrow, unless a real 4f level lies inside it."], "caution": "Some of these results are doubtful; see the notes after them.", "values": {"sites": {"Sm": {"Vzz_1e21_V_per_m2": null}, "Ho1": {"Vzz_1e21_V_per_m2": null}, "Ho2": {"Vzz_1e21_V_per_m2": null}, "O1": {"Vzz_1e21_V_per_m2": -2.09, "asymmetry": 0.23, "Vzz_axis": "at 20° to its shortest bond (to Ho)", "isotope": "17O", "quadrupole_coupling_size_MHz": 1.3, "highest_NQR_line_MHz": 0.385}, "O2": {"Vzz_1e21_V_per_m2": -0.84, "asymmetry": 0.96, "Vzz_axis": "at 19° to its shortest bond (to Ho)", "isotope": "17O", "quadrupole_coupling_size_MHz": 0.52, "highest_NQR_line_MHz": 0.138}}}, "structure": {"cell": {"a": 9.807, "c": 11.451}, "sites": [["Sm", "18f", 0.0389, 0.266, 0.2089], ["Ho", "3a", 0, 0, 0], ["Ho", "3b", 0, 0, 0.5], ["O", "18f", 0.0278, 0.186, 0.8742], ["O", "18f", 0.0273, 0.2148, 0.4044]], "relaxed_in": "r²SCAN", "starting_structure": "a calculated one from the Alexandria database"}, "ground_state": {"method": "r²SCAN", "program": "our DFT code", "energy_above_hull_meV_per_atom": 3, "magnetic_order_without_4f_moments": "none"}, "notes_on_the_results": {"notes": ["In 10²¹ V/m², Vzz comes out as −15.1 (asymmetry 0.40) at Sm, −19.2 (asymmetry 0.00) at Ho1 and +20.8 (asymmetry 0.00) at Ho2. That isn't given as a value, since the 4f electrons are frozen as a round shell, which leaves out their own gradient.", "By Löwdin's projections, O1's p orbital along the axis of Vzz holds 1.68 electrons, and the two across it 1.66 each on average; O2's p orbital along the axis of Vzz holds 1.67 electrons, and the two across it 1.67 each on average. These counts move charge from anions to cations, so they compare only between sites with like neighbours, and to about 0.03 electron. In our tests an imbalance of under 0.2 electron followed the gradient poorly.", "Where the asymmetry is near 1, Vzz's sign and axis say little."]}, "run_times": {"this_property": ["Our DFT code, r²SCAN single point with electric field gradients (20 atoms, 128 k-points): 11 s on 16 vCPUs (Intel Xeon).", "Our DFT code, r²SCAN single point (20 atoms, 128 k-points): 9 s on 16 vCPUs (Intel Xeon).", "Together these used 5.3 vCPU-minutes."]}}